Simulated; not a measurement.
{"formula": "MgAlIO6", "space_group": "P-31c", "property": "spin–orbit splittings at the band edges", "method": {"name": "r²SCAN with spin–orbit coupling", "program": "dft", "known_error": "In our tests on 11 semiconductors with no atom heavier than tellurium, r²SCAN's split-off energies were typically 5% under the measured ones (in Carrier and Wei, arXiv:cond-mat/0403409), while its gaps are usually too narrow, and its spin splittings have had only one test against measurement (Sakano et al., arXiv:1205.3005)."}, "notes": ["The bands, and so the gap, were made self-consistent with spin–orbit coupling, with no atom moved.", "The crystal has an inversion, which with time reversal keeps every level twofold, so no band's spins are split.", "Coordinates of k are in the reciprocal axes of the conventional cell.", "The remaining notes are on the crystal's structure and ground state.", "The gap in r²SCAN is typically 20 to 30% too narrow, by our tests."], "structure": {"cell": {"a": 4.92, "c": 9.071}, "sites": [["Mg", "2b", 0, 0, 0], ["Al", "2c", "1/3", "2/3", 0.25], ["I", "2d", "2/3", "1/3", 0.25], ["O", "12i", 0.0036, 0.3598, 0.6364]], "relaxed_in": "r²SCAN", "starting_structure": "a calculated one from the Alexandria database"}, "values": {"r²SCAN_gap_without_the_coupling_eV": 3.51, "r²SCAN_gap_with_the_coupling_eV": 3.52, "valence_top_at": "near k = (0.67, −0.33, 0.42)", "conduction_bottom_at": "Γ", "valence_spin_splitting_meV": 0, "valence_spin_splitting_coefficient_α_eV_Å": 0, "conduction_spin_splitting_meV": 0, "conduction_spin_splitting_coefficient_α_eV_Å": 0}, "ground_state": {"method": "r²SCAN", "program": "dft", "energy_above_hull_meV_per_atom": 0, "magnetic_order": "none"}, "notes_on_the_results": {"notes": ["Without the coupling, neither edge is a threefold level that lies clear of the other bands, so no split-off energy is given."]}, "run_times": {"this_property": ["r²SCAN+SOC single point with band energies (18 atoms, 75 k-points, with a search for the band edges over many further k-points): 12 s on 16 vCPUs (Intel Xeon)."]}}